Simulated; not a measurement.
{"formula": "MgZr4S8", "space_group": "C2/m", "property": "electric field gradients and quadrupole couplings", "method": {"name": "r²SCAN", "program": "dft", "known_error": "In our tests on 74 crystals, 83 quadrupole couplings of various elements lay typically 10% from the measured ones, and within 25% four times in five, though small ones can be far off."}, "notes": ["The gradients are for atoms at rest. Vzz is the tensor's principal value of largest size. A coupling is the size of eQVzz/h, for the isotope's tabulated quadrupole moment Q (Stone, IAEA, INDC(NDS)-0833, 2021). A site's number counts its element's sites in the structure's order."], "caution": "Some of these results are doubtful; see the notes after them.", "structure": {"cell": {"a": 12.571, "b": 7.282, "c": 8.795, "beta": 134.94}, "sites": [["Mg", "2a", 0, 0, 0], ["Zr", "4h", 0, 0.2568, 0.5], ["Zr", "4i", 0.265, 0, 0.5256], ["S", "4i", 0.0277, 0, 0.7319], ["S", "4i", 0.4573, 0, 0.2517], ["S", "8j", 0.2112, 0.2409, 0.2547]], "relaxed_in": "r²SCAN", "starting_structure": "a calculated one from the Alexandria database"}, "values": {"sites": {"Mg": {"Vzz_1e21_V_per_m2": -0.62, "asymmetry": 0.01, "Vzz_axis": "at 49° to its shortest bond (to S)", "isotope": "25Mg", "quadrupole_coupling_size_MHz": 2.97, "highest_NQR_line_MHz": 0.892}, "Zr1": {"Vzz_1e21_V_per_m2": -2.77, "asymmetry": 0.72, "isotope": "91Zr", "quadrupole_coupling_size_MHz": 11.8, "highest_NQR_line_MHz": 3.27}, "Zr2": {"Vzz_1e21_V_per_m2": -3.03, "asymmetry": 0.13, "isotope": "91Zr", "quadrupole_coupling_size_MHz": 12.9, "highest_NQR_line_MHz": 3.86}, "S1": {"Vzz_1e21_V_per_m2": 1.67, "asymmetry": 0.76, "isotope": "33S", "quadrupole_coupling_size_MHz": 2.8, "highest_NQR_line_MHz": 1.53}, "S2": {"Vzz_1e21_V_per_m2": -0.85, "asymmetry": 0.03, "isotope": "33S", "quadrupole_coupling_size_MHz": 1.42, "highest_NQR_line_MHz": 0.712}, "S3": {"Vzz_1e21_V_per_m2": -1.72, "asymmetry": 0.85, "isotope": "33S", "quadrupole_coupling_size_MHz": 2.89, "highest_NQR_line_MHz": 1.61}}}, "ground_state": {"method": "r²SCAN", "program": "dft", "energy_above_hull_meV_per_atom": 19, "magnetic_order": "none"}, "notes_on_the_results": {"notes": ["At Zr1, Zr2, S1, S2 and S3, a coarser mesh of k-points may change the gradient by up to a quarter, or by 0.04 × 10²¹ V/m² where it is small.", "Where the asymmetry is near 1, Vzz's sign and axis say little."]}, "run_times": {"this_property": ["r²SCAN single point with electric field gradients, 2 runs (13 atoms): 7 s (7×7×7 k-mesh) and 9 s (675 k-points) on 16 vCPUs (AMD EPYC)."]}}